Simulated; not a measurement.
{"film": "Mo3Si", "face": "Mo₃Si(110)", "precursor": "Mo((CH3)3CN)2(N(CH3)2)2", "co_reactants": ["SiH4", "H2"], "about": "A calculated cycle of thermal atomic layer deposition (ALD), in growth on one face of the film itself, so it says nothing of nucleation on another material. Its values are calculated, and use a measurement only where they say so. The precursor and the process may never have been tried, and volatility wasn't calculated. * marks an adsorbed species, (g) a gas and (s) a solid. Formulas show which atoms are joined, and no multiple bonds.", "caveat": "In rev-vdW-DF2's tests of this slab with Cl, CO and an adatom, a finer k-mesh than the energies' moved an energy of adsorption by up to 0.008 eV (0.5%), a wider cell (where the site was the same) by 0.005 eV (0.3%), and more held layers by 0.05 eV (3.1%), where the percentages are of those energies' mean size.", "series": ["Thermal ALD on Mo₃Si(110) with SiH4 and then H2, in which the metal's precursor changes", "Thermal ALD on Mo₃Si(110) from Mo((CH3)3CN)2(N(CH3)2)2, in which the co-reactant changes", "Thermal ALD from Mo((CH3)3CN)2(N(CH3)2)2 and SiH4 and then H2, in which the film or its face changes"], "conditions": "Mo((CH3)3CN)2(N(CH3)2)2 at 10 Pa for 2 s, then SiH4 at 100 Pa for 10 s, then H2 at 100 Pa for 10 s, each followed by 5 s in vacuum.", "method": {"slab": "The slab was cut from the crystal at rev-vdW-DF2's lattice (a = 4.891 Å), and is 6.7 Å thick, with its lowest 44% of atoms held and Si outermost. In rev-vdW-DF2 it had the lowest surface energy of 15 endings of 5 low-index faces that aren't polar, each in its smallest cell, at chemical potentials midway between those of the film's equilibria with its two neighbouring solids.", "dft": "Plane-wave PAW DFT in our DFT code. Each adsorbed fragment and each step was calculated alone on a slab about 11 to 14 Å wide. Learned potentials proposed poses and paths, and rev-vdW-DF2 gave the structures and the adsorbates' harmonic vibrations. r²SCAN+rVV10, optB88-vdW and RPBE are single points on those. optB88-vdW is close kin to rev-vdW-DF2, so their agreement shows little. RPBE has no dispersion, and can leave a molecule unbound on those structures, which acts as a false barrier to its landing, so its kinetics means little for bulky precursors.", "network": "The steps were listed by rule: the loss of each ligand, the scissions of small fragments, chosen transfers of H and of ligands, and the ways to volatile products. A step outside that list may be faster. A metal complex or silane that any of our cycles doses is taken only in the pose in which it lands, even where a step makes it on the face. Some have a form that is lower by 0.2 to about 2 eV, so such a step can be far too slow. A larger ligand breaks down only by the one or two routes that a rough search with the learned potential PET-MAD found easiest, and takes H in one order. That choice matters: for one Ru precursor, adding other cycles' carbon fragments cut the growth 7 to 600 times, and the precursor's own deposition thousands of times.", "rates": "Harmonic transition-state theory, on the adsorbates' own modes less a saddle's lowest, with those under 50 cm⁻¹ raised to that, and ideal gases with their full entropy. There's no tunnelling, and equivalent paths count once. Diffusion and a molecule's landing in its adsorbed state are assumed to have no barrier. An atom joins or leaves a solid, with no barrier, as a bare adatom. On a flat face a lone one usually lies well above the solid, so the last ligand may leave more easily at a real step or island. A metal atom can also do so with one of the face's O, as at a kink, and in a further run with one halogen. Either can give etching, which may or may not be real. Where DFT's layers of a compound film's own elements, or of Al or Zn, gather into islands, atoms also pass straight between those and the solids, which can speed etching as well as growth, though a step's values are a lone adatom's. Other atoms first have to leave theirs.", "simulation": "Our own mean-field rate equations, with 15 sites a nm² and nothing fitted to measurements, ran from the clean face for up to 100 cycles. Residues can go on building up for thousands, so even a growth that isn't marked as still changing may later fall, or stop. By-products never return, one with a metal, Si or B but no C or H leaves no faster than its vapour pressure in that functional allows (where it isn't also a reactant, and the calculated solids and 100 Pa of O2 can make it up; RPBE's is often many powers of ten above the others', and can give false etching), and the face keeps its structure. In a cycle, residues stay on top and block the face, and a solid that their chemical potentials favour is only noted. The precursor was also run by itself, on the steps that all its cycles on this face share, and once more with its metal's carbides, nitrides, oxides and phosphides free to grow and one atomic layer of the film within reach. Any carbon of its own can also become graphite, with no barrier, in a third such run, and in no other. In those three its own O, and its N except on a nitride, are crowded as its other fragments are. No other solid has a surface of its own, so the model can miss the growth of an oxide that ends a real window. The cycles ended sooner only where they repeated exactly, or were very slow to integrate. Any others are marked as still changing if their deposit varied by over 5% plus 0.005 atoms a nm² in the last 30, unless they swing. A swing's mean can depend on the time steps. The metal and each calculated compound of the film's two elements can grow, with no barrier to nucleation or to mixing, though a bare metal atom reaches a compound only through its pure solid, and one atomic layer of the earlier film can react in each cycle, or in the whole of a reactant's run by itself. Many windows rest on that depth. Si or B that nothing takes up stays adsorbed, so its dose limits itself by assumption. Bare foreign adatoms that are under 1e-20 a site name no solid, unless the face also holds islands of them, or bare carbon chains.", "crowding": "A fragment's binding weakens as in DFT's layers of it, or of one with the same two or more atoms other than H, and steeply beyond the densest, which a small cell can make too sharp for a large ligand. Any other, and NH3, is raised by the layer's spreading pressure times its van der Waals footprint, and if it's volatile by at most its binding. Any attraction in DFT's layers is left out, unless single atoms gather into islands. A gas with a calculated vapour pressure counts as volatile above 1e-4 Pa, a sharp switch that can itself start or stop the growth. Only this cycle's own layers lend their curves, so another cycle on this face may crowd the same fragment differently. A molecule that may lie on top of the layer takes almost no room, so one that evaporates slowly can pile up past a layer. A metal complex's saddle is raised as its reactants are, and any other by the mean of its two sides. There are no hydrogen bonds between unlike species, so NH3 and H2O are hindered too much. In 5678 of our rev-vdW-DF2 calculations of a fragment or a saddle in a layer of another, made after this rule was chosen, the mean rise was 0.52 eV, and 0.80 eV by this rule, whose mean error was 0.50 eV (77% of the rises' mean size). 40% of those layers were of O, CO, Cl or F, and 75% on pure metals. A full layer can jam, since a step's products need their whole size in it, which can give a false lack of growth. Growth can be very sensitive to those sizes: making one residue 7% smaller cut one cycle's a hundredfold, and giving fragments that differ only in H their own sizes, in place of one, moved some onsets by over 200 K, in several functionals alike. The model also assumes that H crowds only H, that bare metal atoms crowd only each other, that a co-reactant's own O, N, halogen, Si, B, Al or Zn species crowd only each other (but for O beside a halide or oxide precursor), and that all the rest crowd each other. In DFT's layers those groups do crowd each other. The assumption stands in for a real layer's defects and for reactions on top of it, so the groups' amounts can add up to more than a real face holds. One further run has a single group. Where a layer was calculated in two cells, and its lone fragment binds more strongly in the wider one than in the narrower, that gain is left out, as is any smaller repulsion."}, "checks_against_measurements": ["This model missed our pass mark against published processes (70% of each outcome right, and temperatures within 50 K, better than guessing their median and 75% in order). So did an earlier version, whose cases guided its changes. It ran at its own doses, on flat faces, and is fitted to no case, but wasn't built blind to any. Growth counted, self-limited or not, at any temperature that the paper tried, unless one foreign solid stayed favoured. The figures are rev-vdW-DF2's. Its new cases are too few for a pass. Of 6 processes that grew the metal, it grew it in 3, but all of those are just old cases with one more dose. In 6 that grew an oxide or a nitride, it grew no metal, but nothing else either. For 7 precursors, its temperatures of decomposition were a mean 219 K from the published ones (42% of the absolute temperature; +162 K with its sign), or 120 K (23%; +40 K) if their carbon can become graphite, against 85 K for guessing their median. Many of the published ones are only upper bounds, and one is disputed. On the old cases, which are no test of the changes, it grew the metal in 19 of the 24 that did (RPBE in 4, and rev-vdW-DF2 in 2 if every adsorbate crowds every other), and wrongly in 3 of the 11 that didn't. It was off by 78 K (16%; +58 K) in 18 lowest reported temperatures of growth, against 47 K for guessing, and by 267 K (50%; +255 K) in 8 of decomposition, or 126 K (24%; +37 K) with graphite, against 86 K. Temperatures outside 50 to 650 °C count as those ends, and without graphite 9 of the 15 precursors didn't decompose below 650 °C. Most of the processes that grew the metal burn the ligands of Ru, Rh or Ir, and none confirms the model's growth from a chloride, or of a silicide or an aluminide.", "Against the tabulated enthalpies of 26 whole reactions of 12 precursors (halides, carbonyls and RuO₄), for each molecule of precursor, the mean absolute error was 1.57 eV (47% of the mean size) in rev-vdW-DF2, 1.59 (47%) in r²SCAN+rVV10, 1.94 (57%) in optB88-vdW and 1.76 (52%) in RPBE. Every one was too far uphill in every method, so the methods' spread doesn't show this error. VASP repeated three of them in all but RPBE, and was a further 0.05 to 0.36 eV uphill (2% to 13% of the error). In rev-vdW-DF2, 93 differences between them of over 0.3 eV (5.1 on average) were 15% off, and 95% had the right sign. So rev-vdW-DF2 missed our pass mark (0.5 eV and 15%). For 3 that burn two precursors' ligands, the mean absolute error was 5.53 eV (8.9% of the mean size) in rev-vdW-DF2, 4.46 (7.1%) in r²SCAN+rVV10, 5.67 (9.1%) in optB88-vdW and 4.88 (7.8%) in RPBE. So rev-vdW-DF2 missed our pass mark (the same).", "Against 15 barriers of small molecules on Ru, Rh, Ir and NiAl, derived from measurements (three are those of functionals that match molecular beams, one of them RPBE), the mean absolute error was 0.41 eV (46% of the mean size) in rev-vdW-DF2, 0.50 (55%) in r²SCAN+rVV10, 0.35 (39%) in optB88-vdW and 0.16 (18%) in RPBE. On average rev-vdW-DF2 put the 7 from the gas 0.56 eV (77%) too low, the 5 splittings on the surface 0.29 eV (31%) too low and the 3 recombinations 0.28 eV (22%) too high. In rev-vdW-DF2, 29 differences between them of over 0.2 eV (0.87 on average) were 58% off, and 86% had the right sign. So rev-vdW-DF2 missed our pass mark (0.2 eV and 25%, with differences under 50% off and 85% right in sign). RPBE met it. Trends between faces are barely tested. No measured case had a halogen, a precursor or a large ligand, or was on Mo or a silicide.", "Against 9 binding energies of H, O and small molecules on Ru, Rh and Ir, derived from measurements, the mean absolute error was 0.33 eV (29% of the mean size) in rev-vdW-DF2, 0.49 (43%) in r²SCAN+rVV10, 0.33 (29%) in optB88-vdW and 0.29 (25%) in RPBE. In rev-vdW-DF2, all of them were too strong. RPBE's error is mostly that of NH₃ and two alkanes, which it binds too weakly or not at all. In rev-vdW-DF2, 7 differences between them of over 0.2 eV (0.61 on average) were 25% off, and 100% had the right sign. So rev-vdW-DF2 missed our pass mark (0.2 eV and 25%, with differences under 50% off and 85% right in sign). Trends between faces are barely tested. No measured case had a halogen, a precursor or a large ligand, or was on Mo or a compound."], "this_network": {"fragments": 81, "steps": {"with a saddle": 124}, "layers": 17}, "how_steps_are_given": "Each functional's list is the reaction energy and the barrier (electronic, in eV), and log10 of the rate constant per second at 200, 300 and 400 °C. All are for the bare face, and count from reactants that lie apart, so crowding changes them. A rate is the constant times each reactant's coverage, and a landing's is for one site at its dose's pressure. The bonds and the prefactor are rev-vdW-DF2's, and the prefactor goes with the electronic barrier at 300 °C. The lists of fastest steps rank only scissions, chosen transfers and desorption, and not additions or most other reverse steps, which may be faster.", "cycle": {"simulation": "rev-vdW-DF2's at 275 °C", "outcome": "self-limited growth, off the film's composition, with solid Si3N4 favoured; the precursor by itself deposits more if its residues can form MoN", "its last cycle's balance for each Mo atom, to two figures, without traces but with side reactions, which an endless supply of gas can make huge": "Mo((CH3)3CN)2(N(CH3)2)2(g) + 2 SiH4(g) → MoSi2(s) + 2 CH3C(CH2)CH3(g) + 1.1 CH3NCH2(g) + 1.8 HCN(g) + 7.3 H2(g) + 0.57 N2(g)", "route": "One closed route along that cycle's net flows, for one unit of MoSi2. Others run beside it, so its net reaction needn't be the balance. On balance this route takes up no H2.", "net": {"reaction": "Mo((CH3)3CN)2(N(CH3)2)2(g) + 2 SiH4(g) → MoSi2(s) + 2 CH3C(CH2)CH3(g) + 4 HCN(g) + 9 H2(g)", "electronic energy, and free energy at 200, 300 and 400 °C with each gas at 1 bar, in eV": {"rev-vdW-DF2": [7.1, -2.21, -3.82, -5.45], "r²SCAN+rVV10": [7.9, -1.41, -3.02, -4.64], "optB88-vdW": [7.42, -1.89, -3.5, -5.12], "RPBE": [5.77, -3.54, -5.15, -6.78]}, "agreement": "The functionals agree on the sign at 300 °C, where they differ by up to 2.13 eV, or 55% of its mean size.", "by_other_methods": {"about": "Enthalpy at 298 K, partly from measurement. The gases and the solid's free atoms are in each method, in Gaussians, with rev-vdW-DF2's vibrations. The atoms condense by their elements' measured enthalpies of sublimation (CRC Handbook, 2000), and a compound forms from its elements in rev-vdW-DF2. It has no spin–orbit coupling, whose lowering of a heavy atom would put deposition further downhill. No rate or simulation uses it. Against the tabulated enthalpies of 12 reductions of gaseous halides and oxides by H₂, the mean absolute error was 0.46 eV (20% of the mean size) in ωB97M-V, 0.55 (23%) in ωB97M(2) and 0.35 (15%) in CCSD(T). So ωB97M-V missed our pass mark (0.5 eV and 15%). On the 26 reactions by which the slabs' methods were checked, the mean absolute error was 0.72 eV (21% of the mean size) in ωB97M-V, 0.85 (25%) in ωB97M(2) and 0.32 (9.4%) in CCSD(T). On the 3 that burn ligands, the mean absolute error was 1.68 eV (2.7% of the mean size) in ωB97M-V, 1.68 (2.7%) in ωB97M(2) and 0.32 (2.1%) in CCSD(T) (on the 1 that gave a value). No scored case had Rh or Ir.", "enthalpy_at_25_°C_eV": {"ωB97M-V": 4.06, "ωB97M(2)": 4.71}}}, "doses": [{"dose": "Mo((CH3)3CN)2(N(CH3)2)2", "sum": "Mo((CH3)3CN)2(N(CH3)2)2(g) + 2 Si* → MoSi2(s) + 2 CH3C(CH2)CH3(g) + 2 HCN(g) + 6 H2(g) + C2* + 2 N*", "steps": [{"step": "Mo((CH3)3CN)2(N(CH3)2)2(g) → Mo((CH3)3CN)2(N(CH3)2)2*", "rev-vdW-DF2": [-3.22, 0.0, 3.7, 3.6, 3.6], "r²SCAN+rVV10": [-3.54, 0.0, 3.7, 3.6, 3.6], "optB88-vdW": [-3.31, 0.0, 3.7, 3.6, 3.6], "RPBE": [0.46, 0.46, -12.9, -11.8, -11.1]}, {"step": "Mo((CH3)3CN)2(N(CH3)2)2* → Mo((CH3)3CN)2(N(CH3)2)* + N(CH3)2*", "rev-vdW-DF2": [-0.65, 4.1, 5.8, 6.9], "r²SCAN+rVV10": [-0.68, 1.03, 2.2, 4.1, 5.5], "optB88-vdW": [-0.58, 0.79, 4.8, 6.3, 7.3], "RPBE": [-1.28, 0.41, 8.8, 9.6, 10.1], "log10_prefactor": 13.2}, {"step": "Mo((CH3)3CN)2(N(CH3)2)* → Mo((CH3)3CN)2* + N(CH3)2*", "rev-vdW-DF2": [-0.57, 0.49, 7.8, 8.6, 9.2], "r²SCAN+rVV10": [-0.5, 0.5, 7.6, 8.5, 9.1], "optB88-vdW": [-0.53, 0.55, 7.1, 8.1, 8.8], "RPBE": [-0.55, 0.84, 4.0, 5.5, 6.6], "log10_prefactor": 12.9}, {"step": "Mo((CH3)3CN)2* → Mo(CH3C(CH2)(CH3)N)((CH3)3CN)* + H*", "rev-vdW-DF2": [0.49, 0.99, 3.2, 4.8, 6.0], "r²SCAN+rVV10": [0.48, 1.06, 2.5, 4.2, 5.5], "optB88-vdW": [0.67, 1.11, 2.0, 3.8, 5.1], "RPBE": [0.77, 1.13, 1.8, 3.6, 4.9], "log10_prefactor": 13.6}, {"step": "Mo(CH3C(CH2)(CH3)N)((CH3)3CN)* → Mo((CH3)3CN)* + CH3C(CH2)(CH3)N*", "rev-vdW-DF2": [0.03, 0.96, 3.1, 4.9, 6.2], "r²SCAN+rVV10": [0.0, 1.02, 2.4, 4.3, 5.7], "optB88-vdW": [0.05, 0.92, 3.5, 5.3, 6.5], "RPBE": [0.24, 0.92, 3.5, 5.3, 6.5], "log10_prefactor": 13.3}, {"step": "Mo((CH3)3CN)* → Mo(CH3C(CH2)(CH3)N)* + H*", "rev-vdW-DF2": [0.54, 0.83, 5.3, 6.7, 7.6], "r²SCAN+rVV10": [0.55, 0.92, 4.4, 5.9, 6.9], "optB88-vdW": [0.66, 0.88, 4.8, 6.2, 7.2], "RPBE": [0.84, 4.2, 5.6, 6.6], "log10_prefactor": 13.9}, {"step": "Mo(CH3C(CH2)(CH3)N)* → Mo* + CH3C(CH2)(CH3)N*", "rev-vdW-DF2": [0.16, 0.8, 4.2, 5.8, 6.9], "r²SCAN+rVV10": [0.3, 0.94, 2.7, 4.5, 5.8], "optB88-vdW": [0.12, 0.72, 5.0, 6.4, 7.4], "RPBE": [0.05, 0.74, 4.9, 6.3, 7.3], "log10_prefactor": 12.8}, {"step": "CH3C(CH2)(CH3)N* → CH3C(CH2)CH3* + N*", "times": "2", "rev-vdW-DF2": [1.01, 1.09, 2.9, 4.9, 6.3], "r²SCAN+rVV10": [1.1, 1.17, 2.0, 4.2, 5.7], "optB88-vdW": [0.9, 1.02, 3.6, 5.5, 6.8], "RPBE": [0.75, 0.87, 5.3, 6.9, 8.0], "log10_prefactor": 14.5}, {"step": "CH3C(CH2)CH3* → CH3C(CH2)CH3(g)", "times": "2", "rev-vdW-DF2": [0.59, 0.59, 10.5, 11.4, 12.1], "r²SCAN+rVV10": [0.65, 0.65, 9.9, 10.9, 11.6], "optB88-vdW": [0.66, 0.66, 9.9, 10.9, 11.6], "RPBE": [-0.22, 0.0, 13.0, 13.1, 13.1], "log10_prefactor": 16.7}, {"step": "N(CH3)2* → CH3NCH2* + H*", "times": "2", "rev-vdW-DF2": [0.37, 0.94, 4.1, 5.6, 6.6], "r²SCAN+rVV10": [0.41, 1.01, 3.3, 5.0, 6.1], "optB88-vdW": [0.44, 1.02, 3.2, 4.9, 6.1], "RPBE": [0.55, 1.06, 2.8, 4.6, 5.8], "log10_prefactor": 13.9}, {"step": "CH3NCH2* → CH3NCH* + H*", "times": "2", "rev-vdW-DF2": [0.36, 0.78, 6.8, 8.0, 8.9], "r²SCAN+rVV10": [0.35, 0.82, 6.3, 7.6, 8.5], "optB88-vdW": [0.46, 0.79, 6.6, 7.9, 8.8], "RPBE": [0.46, 0.74, 7.2, 8.3, 9.2], "log10_prefactor": 14.9}, {"step": "CH3NCH* → CH3N* + CH*", "times": "2", "rev-vdW-DF2": [-0.22, 0.93, 4.1, 5.8, 6.9], "r²SCAN+rVV10": [-0.17, 0.96, 3.8, 5.5, 6.7], "optB88-vdW": [-0.24, 0.92, 4.2, 5.8, 7.0], "RPBE": [-0.2, 0.94, 4.0, 5.7, 6.9], "log10_prefactor": 13.9}, {"step": "CH3N* → CH2N* + H*", "times": "2", "rev-vdW-DF2": [0.51, 0.88, 4.5, 5.9, 6.9], "r²SCAN+rVV10": [0.52, 0.89, 4.4, 5.8, 6.8], "optB88-vdW": [0.59, 0.96, 3.7, 5.2, 6.3], "RPBE": [0.68, 1.0, 3.2, 4.9, 6.0], "log10_prefactor": 13.7}, {"step": "CH2N* → HCN* + H*", "times": "2", "rev-vdW-DF2": [0.6, 1.15, 2.4, 4.3, 5.6], "r²SCAN+rVV10": [0.6, 1.17, 2.2, 4.1, 5.5], "optB88-vdW": [0.71, 1.25, 1.4, 3.5, 4.9], "RPBE": [0.82, 1.22, 1.6, 3.7, 5.1], "log10_prefactor": 14.4}, {"step": "HCN* → HCN(g)", "times": "2", "rev-vdW-DF2": [1.54, 1.54, 1.4, 4.2, 6.1], "r²SCAN+rVV10": [1.59, 1.59, 0.9, 3.8, 5.8], "optB88-vdW": [1.44, 1.44, 2.5, 5.1, 6.9], "RPBE": [0.67, 0.67, 10.7, 11.9, 12.7], "log10_prefactor": 17.8}, {"step": "2 CH* → C2H2*", "rev-vdW-DF2": [-0.38, 0.58, 6.7, 7.8, 8.6], "r²SCAN+rVV10": [-0.45, 0.61, 6.4, 7.6, 8.4], "optB88-vdW": [-0.4, 0.62, 6.4, 7.6, 8.4], "RPBE": [-0.45, 0.59, 6.7, 7.8, 8.6], "log10_prefactor": 13.0}, {"step": "C2H2* → CHC* + H*", "rev-vdW-DF2": [0.52, 0.79, 5.9, 7.2, 8.1], "r²SCAN+rVV10": [0.54, 0.88, 5.0, 6.4, 7.4], "optB88-vdW": [0.61, 0.86, 5.1, 6.5, 7.5], "RPBE": [0.75, 1.02, 3.5, 5.2, 6.4], "log10_prefactor": 14.1}, {"step": "CHC* → C2* + H*", "rev-vdW-DF2": [0.51, 0.95, 4.4, 6.0, 7.1], "r²SCAN+rVV10": [0.48, 0.99, 4.0, 5.6, 6.8], "optB88-vdW": [0.56, 0.98, 4.1, 5.7, 6.9], "RPBE": [0.61, 1.02, 3.7, 5.4, 6.6], "log10_prefactor": 14.3}, {"step": "2 H* → H2*", "times": "6", "rev-vdW-DF2": [-0.2, 0.04, 13.0, 13.1, 13.1], "r²SCAN+rVV10": [-0.16, 0.1, 13.0, 13.1, 13.1], "optB88-vdW": [-0.27, 0.0, 13.0, 13.1, 13.1], "RPBE": [-0.3, 0.0, 13.0, 13.1, 13.1], "log10_prefactor": 13.4}, {"step": "H2* → H2(g)", "times": "6", "rev-vdW-DF2": [0.38, 0.38, 11.6, 12.2, 12.5], "r²SCAN+rVV10": [0.45, 0.45, 10.9, 11.5, 12.0], "optB88-vdW": [0.32, 0.32, 12.2, 12.6, 12.9], "RPBE": [0.16, 0.16, 13.0, 13.1, 13.1], "log10_prefactor": 15.5}, {"step": "Mo* → Mo(s)", "reaction_energy_eV": {"rev-vdW-DF2": -1.19, "r²SCAN+rVV10": -1.27, "optB88-vdW": -1.19, "RPBE": -1.09}}, {"step": "1/2 Mo(s) + Si* → 1/2 MoSi2(s)", "times": "2", "reaction_energy_eV": {"rev-vdW-DF2": -0.33, "r²SCAN+rVV10": -0.4, "optB88-vdW": -0.3, "RPBE": -0.4}}]}, {"dose": "SiH4", "sum": "2 SiH4(g) → 4 H2(g) + 2 Si*", "steps": [{"step": "SiH4(g) → SiH4*", "times": "2", "rev-vdW-DF2": [-1.39, 0.0, 5.2, 5.1, 5.1], "r²SCAN+rVV10": [-1.52, 0.0, 5.2, 5.1, 5.1], "optB88-vdW": [-1.25, 0.0, 5.2, 5.1, 5.1], "RPBE": [-0.84, 0.0, 5.2, 5.1, 5.1]}, {"step": "SiH4* → SiH3* + H*", "times": "2", "rev-vdW-DF2": [0.13, 0.2, 11.7, 12.0, 12.2], "r²SCAN+rVV10": [0.06, 0.23, 11.3, 11.7, 12.0], "optB88-vdW": [0.25, 0.25, 10.9, 11.4, 11.7], "RPBE": [0.23, 0.23, 11.1, 11.5, 11.9], "log10_prefactor": 13.8}, {"step": "SiH3* → SiH2* + H*", "times": "2", "rev-vdW-DF2": [0.09, 0.1, 11.9, 12.1, 12.3], "r²SCAN+rVV10": [0.13, 0.13, 11.4, 11.7, 12.0], "optB88-vdW": [0.1, 0.1, 11.8, 12.0, 12.2], "RPBE": [0.14, 0.14, 11.3, 11.6, 11.9], "log10_prefactor": 13.0}, {"step": "SiH2* → SiH* + H*", "times": "2", "rev-vdW-DF2": [0.23, 0.23, 10.7, 11.2, 11.5], "r²SCAN+rVV10": [0.19, 0.19, 11.1, 11.5, 11.8], "optB88-vdW": [0.29, 0.29, 10.1, 10.6, 11.1], "RPBE": [0.28, 0.28, 10.1, 10.7, 11.1], "log10_prefactor": 13.2}, {"step": "SiH* → Si* + H*", "times": "2", "rev-vdW-DF2": [0.02, 0.29, 10.3, 10.8, 11.1], "r²SCAN+rVV10": [0.04, 0.39, 9.2, 9.9, 10.3], "optB88-vdW": [0.14, 0.35, 9.6, 10.2, 10.6], "RPBE": [0.16, 0.37, 9.5, 10.1, 10.5], "log10_prefactor": 13.3}, {"step": "2 H* → H2*", "times": "4", "values": "as above"}, {"step": "H2* → H2(g)", "times": "4", "values": "as above"}]}, {"dose": "H2", "sum": "H2(g) + C2* + 2 N* → 2 HCN(g)", "steps": [{"step": "H2(g) → H2*", "rev-vdW-DF2": [-0.38, 0.0, 5.8, 5.7, 5.7], "r²SCAN+rVV10": [-0.45, 0.0, 5.8, 5.7, 5.7], "optB88-vdW": [-0.32, 0.0, 5.8, 5.7, 5.7], "RPBE": [-0.16, 0.0, 4.8, 4.7, 4.7]}, {"step": "H2* → 2 H*", "rev-vdW-DF2": [0.2, 0.24, 10.7, 11.1, 11.3], "r²SCAN+rVV10": [0.16, 0.26, 11.1, 11.4, 11.6], "optB88-vdW": [0.27, 0.27, 9.9, 10.4, 10.7], "RPBE": [0.3, 0.3, 9.7, 10.2, 10.6], "log10_prefactor": 13.2}, {"step": "C2* + H* → CHC*", "rev-vdW-DF2": [-0.51, 0.44, 8.7, 9.5, 10.1], "r²SCAN+rVV10": [-0.48, 0.51, 7.9, 8.9, 9.5], "optB88-vdW": [-0.56, 0.42, 8.9, 9.6, 10.2], "RPBE": [-0.61, 0.41, 9.1, 9.8, 10.3], "log10_prefactor": 13.4}, {"step": "CHC* + H* → C2H2*", "rev-vdW-DF2": [-0.52, 0.27, 10.6, 11.1, 11.4], "r²SCAN+rVV10": [-0.54, 0.34, 9.9, 10.5, 10.9], "optB88-vdW": [-0.61, 0.26, 10.8, 11.2, 11.5], "RPBE": [-0.75, 0.27, 10.6, 11.1, 11.5], "log10_prefactor": 13.5}, {"step": "C2H2* → 2 CH*", "rev-vdW-DF2": [0.38, 0.96, 3.9, 5.6, 6.8], "r²SCAN+rVV10": [0.45, 1.06, 2.8, 4.7, 6.0], "optB88-vdW": [0.4, 1.02, 3.3, 5.1, 6.4], "RPBE": [0.45, 1.04, 3.1, 4.9, 6.2], "log10_prefactor": 14.1}, {"step": "CH* + N* → HCN*", "times": "2", "rev-vdW-DF2": [-0.1, 0.79, 4.2, 5.7, 6.7], "r²SCAN+rVV10": [-0.15, 0.81, 4.0, 5.6, 6.6], "optB88-vdW": [-0.05, 0.81, 4.0, 5.5, 6.6], "RPBE": [0.01, 0.93, 2.7, 4.5, 5.7], "log10_prefactor": 12.6}, {"step": "HCN* → HCN(g)", "times": "2", "values": "as above"}]}]}, "competing_reactions": {"fastest_steps_of_each_reactant_and_ligand": {"Mo((CH3)3CN)2(N(CH3)2)2*": [{"step": "Mo((CH3)3CN)2(N(CH3)2)2* → Mo((CH3)3CN)2(CH3NCH2)(N(CH3)2)* + H*", "rev-vdW-DF2": [0.41, 0.92, 4.3, 5.9, 6.9], "r²SCAN+rVV10": [0.53, 1.04, 3.0, 4.7, 6.0], "optB88-vdW": [0.48, 0.99, 3.5, 5.2, 6.4], "RPBE": [0.16, 0.63, 7.3, 8.3, 9.1], "log10_prefactor": 13.9}, {"step": "Mo((CH3)3CN)2(N(CH3)2)2* → Mo((CH3)3CN)2(N(CH3)2)* + N(CH3)2*", "values": "as above"}, {"step": "Mo((CH3)3CN)2(N(CH3)2)2* + H* → Mo((CH3)3CN)2(N(CH3)2)* + HN(CH3)2*", "rev-vdW-DF2": [-0.86, 1.26, 1.4, 3.7, 5.3], "r²SCAN+rVV10": [-0.92, 1.41, -0.2, 2.4, 4.2], "optB88-vdW": [-0.86, 1.3, 1.0, 3.3, 5.0], "RPBE": [-1.69, 0.8, 6.3, 7.7, 8.8], "log10_prefactor": 14.8}, {"step": "Mo((CH3)3CN)2(N(CH3)2)2* → Mo((CH3)3CN)2(N(CH3)2)2(g)", "rev-vdW-DF2": [3.22, 3.22, -9.7, -3.8, 0.3], "r²SCAN+rVV10": [3.54, 3.54, -13.0, -6.6, -2.1], "optB88-vdW": [3.31, 3.31, -10.6, -4.6, -0.4], "RPBE": [-0.46, 0.0, 13.0, 13.1, 13.1], "log10_prefactor": 24.5}], "SiH4*": [{"step": "SiH4* → SiH3* + H*", "values": "as above"}, {"step": "SiH4* → SiH4(g)", "rev-vdW-DF2": [1.39, 1.39, 2.0, 4.5, 6.2], "r²SCAN+rVV10": [1.52, 1.52, 0.7, 3.4, 5.3], "optB88-vdW": [1.25, 1.25, 3.5, 5.7, 7.3], "RPBE": [0.84, 0.84, 8.0, 9.4, 10.4], "log10_prefactor": 16.8}], "H2*": [{"step": "H2* → H2(g)", "values": "as above"}, {"step": "H2* → 2 H*", "values": "as above"}], "(CH3)3CN*": [{"step": "(CH3)3CN* → CH3C(CH2)(CH3)N* + H*", "rev-vdW-DF2": [0.27, 1.34, -0.4, 1.8, 3.4], "r²SCAN+rVV10": [0.25, 1.39, -1.0, 1.4, 3.0], "optB88-vdW": [0.37, 1.42, -1.3, 1.1, 2.8], "RPBE": [0.46, 1.47, -1.8, 0.7, 2.4], "log10_prefactor": 13.6}], "N(CH3)2*": [{"step": "N(CH3)2* → CH3NCH2* + H*", "values": "as above"}]}, "the_precursor_alone": {"about": "One dose and purge of the precursor on the clean face at 400 °C, in rev-vdW-DF2's simulation.", "gases_given_off_less_taken_up_per_nm2": {"H2(g)": 290, "CH3C(CH2)CH3(g)": 190, "HCN(g)": 140, "CH3NCH2(g)": 120, "Mo((CH3)3CN)2(N(CH3)2)2(g)": -94, "N2(g)": 59, "CH3CCH(g)": 0.0078}, "left_on_each_nm2": {"C2*": 1.5, "N*": 0.71, "C*": 0.075}, "one_of_its_routes": "Mo((CH3)3CN)2(N(CH3)2)2(g) → Mo(s) + 2 CH3C(CH2)CH3(g) + 2 CH3NCH2(g) + 2 H2(g) + N2(g)", "steps": [{"step": "Mo((CH3)3CN)2(N(CH3)2)2(g) → Mo((CH3)3CN)2(N(CH3)2)2*", "values": "as above"}, {"step": "Mo((CH3)3CN)2(N(CH3)2)2* → Mo((CH3)3CN)2(CH3NCH2)(N(CH3)2)* + H*", "values": "as above"}, {"step": "Mo((CH3)3CN)2(CH3NCH2)(N(CH3)2)* → Mo((CH3)3CN)2(N(CH3)2)* + CH3NCH2*", "rev-vdW-DF2": [-0.69, 0.36, 9.4, 10.1, 10.5], "r²SCAN+rVV10": [-0.8, 0.38, 9.2, 9.9, 10.4], "optB88-vdW": [-0.61, 0.37, 9.4, 10.0, 10.5], "RPBE": [-0.89, 0.3, 10.1, 10.7, 11.0], "log10_prefactor": 13.3}, {"step": "Mo((CH3)3CN)2(N(CH3)2)* → Mo((CH3)3CN)2* + N(CH3)2*", "values": "as above"}, {"step": "Mo((CH3)3CN)2* → Mo(CH3C(CH2)(CH3)N)((CH3)3CN)* + H*", "values": "as above"}, {"step": "Mo(CH3C(CH2)(CH3)N)((CH3)3CN)* → Mo((CH3)3CN)* + CH3C(CH2)(CH3)N*", "values": "as above"}, {"step": "Mo((CH3)3CN)* → Mo(CH3C(CH2)(CH3)N)* + H*", "values": "as above"}, {"step": "Mo(CH3C(CH2)(CH3)N)* → Mo* + CH3C(CH2)(CH3)N*", "values": "as above"}, {"step": "CH3C(CH2)(CH3)N* → CH3C(CH2)CH3* + N*", "times": "2", "values": "as above"}, {"step": "CH3C(CH2)CH3* → CH3C(CH2)CH3(g)", "times": "2", "values": "as above"}, {"step": "N(CH3)2* → CH3NCH2* + H*", "values": "as above"}, {"step": "CH3NCH2* → CH3NCH2(g)", "times": "2", "rev-vdW-DF2": [1.68, 1.68, 1.1, 4.0, 6.1], "r²SCAN+rVV10": [1.74, 1.74, 0.4, 3.5, 5.6], "optB88-vdW": [1.66, 1.66, 1.2, 4.1, 6.2], "RPBE": [0.68, 0.68, 11.7, 12.8, 13.1], "log10_prefactor": 18.8}, {"step": "2 H* → H2*", "times": "2", "values": "as above"}, {"step": "H2* → H2(g)", "times": "2", "values": "as above"}, {"step": "2 N* → N2*", "rev-vdW-DF2": [0.1, 1.23, -0.1, 2.2, 3.8], "r²SCAN+rVV10": [0.01, 1.28, -0.7, 1.7, 3.4], "optB88-vdW": [0.12, 1.29, -0.7, 1.7, 3.4], "RPBE": [-0.29, 1.35, -1.4, 1.1, 2.9], "log10_prefactor": 13.0}, {"step": "N2* → N2(g)", "rev-vdW-DF2": [0.64, 0.64, 9.3, 10.3, 11.0], "r²SCAN+rVV10": [0.63, 0.63, 9.4, 10.4, 11.1], "optB88-vdW": [0.64, 0.64, 9.3, 10.3, 11.0], "RPBE": [0.2, 0.2, 13.0, 13.1, 13.1], "log10_prefactor": 15.9}, {"step": "Mo* → Mo(s)", "values": "as above"}]}, "by_thermodynamics": {"about": "Each reactant's most favourable overall reaction by itself or with the film, whatever its rate, among the calculated solids and this network's gases, by rev-vdW-DF2's free energy at 300 °C.", "Mo((CH3)3CN)2(N(CH3)2)2": {"reaction": "27/2 Mo3Si(s) + Mo((CH3)3CN)2(N(CH3)2)2(g) → 7/2 Mo5Si3(s) + Si3N4(s) + 12 Mo2C(s) + 15 H2(g)", "electronic energy, and free energy at 200, 300 and 400 °C with each gas at 1 bar, in eV": {"rev-vdW-DF2": [-3.85, -14.81, -16.38, -17.98], "r²SCAN+rVV10": [-1.85, -12.81, -14.37, -15.98], "optB88-vdW": [-4.35, -15.3, -16.87, -18.48], "RPBE": [0.75, -10.21, -11.78, -13.39]}, "agreement": "The functionals agree on the sign at 300 °C, where they differ by up to 5.09 eV, or 34% of its mean size."}, "SiH4": {"reaction": "5/4 Mo3Si(s) + SiH4(g) → 3/4 Mo5Si3(s) + 2 H2(g)", "electronic energy, and free energy at 200, 300 and 400 °C with each gas at 1 bar, in eV": {"rev-vdW-DF2": [-0.94, -1.47, -1.57, -1.67], "r²SCAN+rVV10": [-0.94, -1.47, -1.57, -1.67], "optB88-vdW": [-0.76, -1.29, -1.38, -1.49], "RPBE": [-0.76, -1.28, -1.38, -1.49]}, "agreement": "The functionals agree on the sign at 300 °C, where they differ by up to 0.19 eV, or 13% of its mean size."}, "H2": "none"}, "decomposition_in_the_gas": {"method": "Single points in Gaussian bases in our DFT code, on PBE0-D3(BJ) structures, for the single steps that a search with the learned potential OrbMol-v2 found likeliest. Saddles have transition-state theory's rates, and bonds that break without one a ceiling, from rejoining at every collision. The rates are for 10 Pa of the vapour in 100 Pa of N2, and are forward ones alone, so less is lost where the products rejoin. Surfaces, chains and routes of several steps aren't counted, and can be far faster. Against 5 measured rates of silanes' and aluminium alkyls' eliminations at high pressure, the rates were off by a mean factor of 18.1 in ωB97M-V, 19.8 in PBE0-D3(BJ) and 86.0 in r²SCAN-D4. As free-energy barriers, in ωB97M-V, 8 differences between them of over 0.2 eV (0.68 on average) were 29% off, and 100% had the right sign. So ωB97M-V missed our pass mark (tenfold, with differences under 50% off and 85% right in sign). No transition metal's rate was checked, nor the slowing at low pressure. These rates aren't in the simulation.", "Mo((CH3)3CN)2(N(CH3)2)2": {"fastest_at_400_°C": "Mo((CH3)3CN)2(N(CH3)2)2 → Mo(CH3C(CH3)N)((CH3)3CN)(N(CH3)2)2 + CH3", "log10 of a ceiling on the calculated channels' forward rate per second at 200, 300 and 400 °C": {"ωB97M-V": [-6.4, -2.9, 0.1], "PBE0-D3(BJ)": [-5.2, -2.0, 0.5], "r²SCAN-D4": [-5.2, -1.6, 1.5], "ωB97M(2)": [-6.3, -3.0, -0.6]}}, "SiH4": {"fastest_at_400_°C": "SiH4 → SiH2 + H2", "doubts": ["This molecule is one of the check's. At 837 °C and high pressure, ωB97M-V's rate for single molecules is 7.4 times too slow."], "log10 of the calculated channels' forward rate per second at 200, 300 and 400 °C": {"ωB97M-V": [-13.9, -9.4, -6.3], "PBE0-D3(BJ)": [-14.8, -10.2, -6.9], "r²SCAN-D4": [-15.2, -10.5, -7.2], "ωB97M(2)": [-14.9, -10.2, -7.0], "CCSD(T)": [-14.4, -9.8, -6.7]}}, "H2": {"fastest_at_400_°C": "H2 → 2 H", "log10 of a ceiling on the calculated channels' forward rate per second at 200, 300 and 400 °C": {"ωB97M-V": [-39.8, -31.6, -25.8], "PBE0-D3(BJ)": [-38.0, -30.1, -24.5], "r²SCAN-D4": [-39.4, -31.3, -25.6], "ωB97M(2)": [-39.8, -31.6, -25.8], "CCSD(T)": [-40.2, -31.9, -26.1]}}}}, "simulated_growth": {"about": "Simulated every 25 °C. Growth is the metal's atoms a nm² in the last cycle, and counts from 0.15. It's unlimited, as in chemical vapour deposition, if it's over 30 or if a dose of the precursor by itself still deposits over a quarter as much after 200 to 1,900 s of it, on the shared steps, which lack any traps or routes that this cycle's add. That deposit may then still be changing, by tenfold or more. What one reactant deposits otherwise is named at about that share, and etching is a net loss of the metal. Such rates assume an endless supply of gas. Self-limited growth needn't be saturated, since the cycle may clear the residues that stop a reactant by itself. A window is where growth is self-limited, the metal's share of the deposit is within 9 at.% of the film's, the precursor doesn't go on depositing with its residues, and no foreign solid is named. One is named only if it's favoured at the end of every dose (in unlimited growth, of the precursor's), among the elements and the incomplete set of compounds, nearly all binary, that were calculated. The face also has to hold over one atom a nm² of each of its foreign elements, even if only in whole ligands, so a solid may be favoured within a window too. Of several, the one that gains most for each of its atoms is named, though another may be more stable. All four functionals put every checked deposition from a halide, a carbonyl or RuO4 too far uphill, by about half of its enthalpy's mean size, so a lack of growth, or etching, may be false even where they agree.", "doubt": "Any metal from the precursor by itself grows at this compound face's rates, though it would soon cover the face, so such growth may be false. The precursor's carbon has no sink in the model's main runs, so any that stays shuts the face, and limits the growth by assumption. A lack of deposition by the precursor alone, or a window's upper end, is therefore no sign that it's stable. In the other limit, if its carbon can also become graphite with no barrier, which may be too easy, the precursor alone first goes on depositing at 250 °C in rev-vdW-DF2. Only bare C atoms and chains become graphite, so any other fragments can jam the face, and delay that by over 100 K. Near or below the simulated amounts of N*, DFT's layers rebuild the face or react, so their saturation is unsure, and a real face may go on reacting.", "rev-vdW-DF2": {"outcomes": {"50 to 225 °C": "no growth of Mo3Si, with solid Si3N4 favoured", "250 °C": "self-limited growth, off the film's composition, with solid Si3N4 favoured", "325 °C": "unlimited growth, off the film's composition, with solid Si3N4 favoured; the precursor by itself deposits more if its residues can form MoN", "350 to 425 °C": "unlimited growth, off the film's composition, with solid C favoured; the precursor by itself deposits more if its residues can form MoN", "450 to 650 °C": "unlimited growth, off the film's composition, with solid C favoured; the precursor by itself deposits more if its residues can form MoC"}, "°C": [100, 150, 200, 250, 300, 350, 400], "Mo in a cycle": [0, 0, 0.026, 0.54, 3.9, 9.9, 93], "Si in a cycle": [0, 0.0088, 0.051, 1.1, 7.9, 20, 190], "Mo from the precursor alone, with no sink for its carbon": [0.03, 0, 0, 0.087, 0.64, 5.3, 88], "the same if its residues can form solids": [0.019, 0, 0, 0.0056, 1.9, 18, 150], "Mo from the precursor alone, if its residues can form solids, and its carbon graphite, with no barrier": [0.024, 0, 0, 0.22, 4.8, 51, 450], "still_changing_in_the_last_cycle": "50, 125 and 175 °C", "earlier_cycles_that_did_grow_where_the_last_doesn't,_if_ten_or_more": {"75 °C": 12, "225 °C": 21}, "C left in broken ligands by its first dose": [3.0, 4.0, 3.4, 5.2, 6.1, 5.1, 3.0], "at_225_°C_where_the_cycles_give_no_growth": {"left_on_each_nm2": {"Si*": 18, "N*": 18}, "most_limiting_step": "2 N* → N2*, in the dose and purge of H2. Its barrier on the bare face is 1.23 eV. Made ten times faster both ways, it raises the growth a few cycles later from 0.11 to 0.63, the most of 34 tried that pile up no residue. Over the last 20 of 200 more cycles the mean growth is 0.63 with that haste, and 0.11 without."}}, "r²SCAN+rVV10": {"°C": [100, 150, 200, 250, 300, 350, 400], "Mo in a cycle": [0, 0, 0, 0, 0.057, 1.1, 4.2], "Si in a cycle": [0, 0.0054, 0, 0.0059, 0.12, 2.2, 8.3], "Mo from the precursor alone, with no sink for its carbon": [0.026, 0, 0, 0, 0, 0.18, 1.1], "the same if its residues can form solids": [0.027, 0, 0, 0, 0, 0.33, 2.8], "Mo from the precursor alone, if its residues can form solids, and its carbon graphite, with no barrier": [0.027, 0, 0, 0, 0, 0.4, 5.1], "still_changing_in_the_last_cycle": "150 °C", "earlier_cycles_that_did_grow_where_the_last_doesn't,_if_ten_or_more": {"100 °C": 15}, "C left in broken ligands by its first dose": [6.0, 1.4, 1.2, 2.8, 4.7, 5.9, 6.3], "at_300_°C_where_the_cycles_give_no_growth": {"left_on_each_nm2": {"Si*": 18, "N*": 18}, "most_limiting_step": "2 N* → N2*, in the dose and purge of H2. Its barrier on the bare face is 1.28 eV. Made ten times faster both ways, it raises the growth a few cycles later from 0.057 to 0.38, the most of 30 tried that pile up no residue. Over the last 20 of 200 more cycles the mean growth is 0.39 with that haste, and 0.057 without."}}, "optB88-vdW": {"outcomes": {"50 to 250 °C": "no growth of Mo3Si, with solid Si3N4 favoured", "275 °C": "self-limited growth, off the film's composition, with solid Si3N4 favoured", "325 to 500 °C": "unlimited growth, off the film's composition, with solid Si3N4 favoured; the precursor by itself deposits more if its residues can form MoN", "525 to 575 °C": "unlimited growth, off the film's composition, with solid C favoured; the precursor by itself deposits more if its residues can form MoN", "600 to 650 °C": "unlimited growth, off the film's composition, with solid C favoured"}, "°C": [100, 150, 200, 250, 300, 350, 400], "Mo in a cycle": [0, 0, 0, 0.05, 1.1, 6.2, 23], "Si in a cycle": [0, 0, 0, 0.099, 2.3, 12, 46], "Mo from the precursor alone, with no sink for its carbon": [0.022, 0, 0, 0.0095, 0.26, 2.7, 22], "the same if its residues can form solids": [0.019, 0, 0, 0, 0.51, 5.6, 41], "Mo from the precursor alone, if its residues can form solids, and its carbon graphite, with no barrier": [0.026, 0, 0, 0.021, 0.53, 8.1, 57], "still_changing_in_the_last_cycle": "75 °C", "earlier_cycles_that_did_grow_where_the_last_doesn't,_if_ten_or_more": {"75 °C": 11, "100 °C": 13, "125 °C": 10}, "C left in broken ligands by its first dose": [0.86, 2.9, 0.43, 1.2, 2.9, 3.9, 1.0], "at_250_°C_where_the_cycles_give_no_growth": {"left_on_each_nm2": {"N*": 18, "Si*": 17}, "most_limiting_step": "2 N* → N2*, in the dose and purge of H2. Its barrier on the bare face is 1.29 eV. Made ten times faster both ways, it raises the growth a few cycles later from 0.05 to 0.38, the most of 29 tried that pile up no residue. Over the last 20 of 200 more cycles the mean growth is 0.38 with that haste, and 0.05 without."}}, "RPBE": {"outcomes": {"50 to 650 °C": "no growth of Mo3Si"}, "°C": [100, 150, 200, 250, 300, 350, 400], "Mo in a cycle": [0, 0, 0, 0, 0, 0, 0], "Si in a cycle": [0, 0, 0, 0, 0, 0, 0], "Mo from the precursor alone, with no sink for its carbon": [0, 0, 0, 0, 0, 0, 0], "Mo from the precursor alone, if its residues can form solids, and its carbon graphite, with no barrier": [0, 0, 0, 0, 0, 0, 0], "C left in broken ligands by its first dose": [0, 0, 0, 0, 0, 0, 0], "at_400_°C_where_the_cycles_give_no_growth": {"left_on_each_nm2": {"Si*": 16}}}, "rev-vdW-DF2, if every adsorbate crowds every other": {"50 to 225 °C": "no growth of Mo3Si, with solid Si3N4 favoured", "250 to 500 °C": "no growth of Mo3Si; the precursor by itself deposits more if its residues can form MoN", "525 to 600 °C": "no growth of Mo3Si; the precursor by itself deposits more if its residues can form MoC", "625 to 650 °C": "no growth of Mo3Si"}}, "one_simulated_cycle": {"about": "Cycle 100 of rev-vdW-DF2's simulation at 275 °C, on each nm². Only the largest amounts are given.", "doses": [{"dose": "Mo((CH3)3CN)2(N(CH3)2)2", "gases_given_off_less_taken_up": {"H2(g)": 8.8, "CH3C(CH2)CH3(g)": 4.5, "CH3NCH2(g)": 2.4, "Mo((CH3)3CN)2(N(CH3)2)2(g)": -2.3, "HCN(g)": 2.0, "N2(g)": 0.41}, "left_after_its_purge": {"N*": 14, "Si*": 13, "C2*": 1.1}, "change_in_solids": {"MoSi2(s)": 2.3}}, {"dose": "SiH4", "gases_given_off_less_taken_up": {"H2(g)": 9.0, "SiH4(g)": -4.5, "N2(g)": 0.61, "HCN(g)": 0.081}, "left_after_its_purge": {"Si*": 18, "N*": 13, "C2*": 1.1}, "change_in_solids": {}}, {"dose": "H2", "gases_given_off_less_taken_up": {"HCN(g)": 1.9, "H2(g)": -1.2, "N2(g)": 0.28, "C2H4(g)": 0.078, "CH4(g)": 0.023}, "left_after_its_purge": {"Si*": 18, "N*": 10}, "change_in_solids": {}}]}, "simulated_window_up_to_400_°C": {"rev-vdW-DF2": "none", "r²SCAN+rVV10": "none", "optB88-vdW": "none", "RPBE": "none", "agreement": "No functional has one.", "rev-vdW-DF2, if every adsorbate crowds every other": "none", "self-limited growth, without the window's other conditions": {"rev-vdW-DF2": "250 to 300 °C", "r²SCAN+rVV10": "325 to 375 °C", "optB88-vdW": "275 to 300 °C", "RPBE": "none"}}}